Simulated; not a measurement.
{"formula": "Na2Ti3O7", "space_group": "P2_1/m", "property": "the optical frequencies, with the atoms that move in each", "method": {"name": "lattice dynamics at Γ, starting from the crystal as relaxed in r²SCANh", "program": "our DFT code", "run_in": "r²SCANh", "as_run": ["Our DFT code calculated the vibrations at Γ by perturbation theory in r²SCANh, for the relaxed crystal. The force constants come from a coarser k-mesh than usual, and are corrected by the change that r²SCAN shows between the two."], "in_general": "The harmonic frequencies at the zone centre of the primitive cell are calculated in the ground state's own method and magnetic order, for a metal or an insulator. They leave out the longitudinal shift, anharmonicity and the rest of the zone, so they can't show that a crystal is stable. Against 15 or more crystals' measurements, r²SCAN's and HSE06's highest frequency was typically 2 or 3% off, more if soft. Our DFT code gives the force constants, or VASP the forces on displaced atoms, from which our own scripts take them. The scripts impose the crystal's symmetry and the acoustic sum rule, and find the modes."}, "notes": ["Our DFT code calculated the vibrations at Γ by perturbation theory in r²SCANh, for the relaxed crystal. The force constants come from a coarser k-mesh than usual, and are corrected by the change that r²SCAN shows between the two."], "structure": {"cell": {"a": 8.534, "b": 3.775, "c": 9.111, "beta": 101.73}, "sites": [["Na", "2e", -0.0014, 0.25, 0.1584], ["Na", "2e", 0.1806, 0.25, 0.5856], ["Ti", "2e", 0.5313, 0.25, 0.2802], ["Ti", "2e", 0.6471, 0.25, 0.9849], ["Ti", "2e", 0.7494, 0.25, 0.6762], ["O", "2e", 0.3039, 0.25, 0.3172], ["O", "2e", 0.4154, 0.25, 0.0438], ["O", "2e", 0.5155, 0.25, 0.7535], ["O", "2e", 0.6498, 0.25, 0.4623], ["O", "2e", 0.7184, 0.25, 0.1874], ["O", "2e", 0.8249, 0.25, 0.9087], ["O", "2e", 0.9439, 0.25, 0.6533]], "relaxed_in": "r²SCANh", "starting_structure": "a measured one from the Crystallography Open Database"}, "values": {"lowest_optical_vibration_at_Γ_in_cm⁻¹": 70, "highest_vibration_at_Γ_without_the_longitudinal_shift_in_cm⁻¹": 930}, "notes_on_the_results": {"notes": ["Optical vibrations at Γ in cm⁻¹, each with the element that has the largest share of its kinetic energy: 70 (87% Na), 70 (91% Na), 103 (39% Na), 115 (60% Ti), 117 (79% Na), 117 (90% Na), 120 (56% Na), 120 (82% Na), 141 (72% Na), 154 (39% O), 155 (54% O), 156 (66% Na), 157 (55% O), 173 (37% Ti), 178 (72% Ti), 196 (58% Na), 200 (60% Ti), 201 (66% Ti), 202 (57% Na), 220 (58% Na), 223 (80% O), 227 (83% O), 233 (43% Na), 234 (35% O), 237 (62% O), 260 (61% O), 260 (35% O), 262 (70% O), 263 (67% O), 283 (69% O), 285 (52% Ti), 287 (52% Ti), 289 (84% O), 292 (58% O), 294 (72% O), 301 (70% O), 306 (68% O), 315 (53% O), 321 (80% O), 322 (55% O), 337 (73% O), 347 (52% O), 356 (87% O), 391 (84% O), 391 (81% O), 404 (94% O), 414 (71% O), 441 (87% O), 453 (90% O), 473 (96% O), 478 (89% O), 492 (89% O), 496 (84% O), 509 (86% O), 523 (93% O), 559 (75% O), 573 (75% O), 584 (97% O), 587 (71% O), 628 (98% O), 654 (99% O), 677 (66% O), 698 (68% O), 732 (90% O), 758 (89% O), 832 (79% O), 860 (80% O), 904 (77% O), 930 (82% O). In a polar crystal these are the transverse frequencies.", "Each element's frequency in cm⁻¹, if one of its atoms moved in every primitive cell, all in step, with the other atoms held, as a root mean square over sites and directions: Na 171, Ti 362 and O 475. That leaves out the forces between an atom and its own copies, the nearest 3.8 Å away, so an atom that moved alone could be far faster. The root mean square of all the frequencies at Γ, with the three acoustic ones as zero, is 412 cm⁻¹."]}, "run_times": {"this_calculation": ["Our DFT code, r²SCANh DFPT Γ-point phonons with their ground state (24 atoms, 18 k-points): 48 min on 16 vCPUs (AMD EPYC).", "Our DFT code, r²SCAN DFPT Γ-point phonons with their ground state, 2 runs (24 atoms): 4.1 min (18 k-points) and 16 min (36 k-points) on 16 vCPUs.", "Together these used 18 vCPU-hours."]}}